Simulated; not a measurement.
{"formula": "Na2Pb3ThS6", "space_group": "C2/m", "property": "refractive index and optical absorption", "method": {"name": "r²SCAN+rVV10 by independent particles, moved to HSE06's gap, without excitons, local fields, phonons or spin–orbit coupling", "program": "dft", "known_error": "In our tests on 54 crystals with direct gaps over 1.2 eV, it missed the refractive index measured below the gap by 3% on average, while Abbe numbers were about a quarter too high, and absorption near the edge was often only half the measured."}, "notes": ["If p, d or f levels of Pb form a band edge, spin–orbit coupling mixes them, which can brighten a weak or forbidden transition, though not one that parity forbids, and can shrink the spread between polarisations.", "The onsets share the error of HSE06's gap. In our tests on 56 compounds of Tl, Pb or Bi, HSE06 without spin–orbit coupling missed the measured gap by 0.5 eV on average, and was usually too wide.", "Coordinates of k are in the reciprocal axes of the conventional cell.", "The remaining notes are on the crystal's structure and ground state.", "The gap in r²SCAN+rVV10 is typically 20 to 30% too narrow, by our tests.", "With spin–orbit coupling a gap in r²SCAN+rVV10 is usually too narrow, so it needn't be nearer the real one than the gap without."], "caution": "Some of these results are doubtful; see the notes after them.", "structure": {"cell": {"a": 7.135, "b": 12.322, "c": 7.242, "beta": 108.69}, "sites": [["Na", "4g", 0, 0.167, 0], ["Pb", "2c", 0, 0, 0.5], ["Pb", "4h", 0, 0.3323, 0.5], ["Th", "2b", 0, 0.5, 0], ["S", "4i", 0.2652, 0, 0.2466], ["S", "8j", 0.238, 0.3416, 0.234]], "relaxed_in": "r²SCAN+rVV10", "starting_structure": "a calculated one from the Alexandria database"}, "values": {"refractive_index_at_long_wavelengths": 2.7, "electronic_permittivity": 7.29, "refractive_index_at_589_nm": 2.93, "refractive_index_at_589_nm_by_polarisation": {"along a": 2.88, "along b": 2.88, "perpendicular to the ab plane": 3.02}, "birefringence_at_long_wavelengths": 0.108, "birefringence_at_589_nm": 0.14, "abbe_number": null, "onset_of_direct_absorption_at_1_per_μm_eV": 3.11, "onset_above_band_gap_eV": 0.45, "onset_of_direct_absorption_at_10_per_μm_eV": 3.43, "direct_absorption_at_589_nm_per_μm": 0, "efficiency_of_an_ideal_solar_cell_0.5_μm_thick_by_direct_absorption_percent": 4.8}, "ground_state": {"method": "r²SCAN+rVV10", "program": "dft", "energy_above_hull_meV_per_atom": 8, "magnetic_order": "none"}, "notes_on_the_results": {"notes": ["Every transition is moved up by 0.29 eV, which makes the least direct gap 2.66 eV, as in HSE06. That is also its band gap.", "The transition across r²SCAN+rVV10's least direct gap, at the zone-boundary point k = (0, 0, 0.5), is weak: its Kane energy 2|p|²/m is 0.94 eV, as a mean over polarisations. The first transition at that point whose mean Kane energy is 1 eV or more lies 1.13 eV higher.", "Direct absorption that is under 1 per μm, but can still matter in a thick piece, begins at the least direct gap of 2.66 eV.", "Some polarisation reaches 1 per μm at 2.80 eV, and at 3.25 eV all of them do, a spread of 0.45 eV. The first polarisation lies nearly perpendicular to the ab plane and the last at 7° from a, 86° apart.", "Up to 10 eV, the mean ε₂, smoothed by 0.1 eV, has a peak of 19 at 4.7 eV.", "The mean index rises by 0.2062 from 656 to 486 nm, for an Abbe number of 9.4, which doesn't count, since the crystal absorbs at or near those wavelengths.", "Sunlight (AM1.5G) offers 4.4 mA/cm² above the band gap of 2.66 eV, of which a film 500 nm thick on a mirror, with no reflection at its front, absorbs 2.2. With only the radiative loss of a perfect absorber with that gap, a film's efficiency would be 4.8%.", "Spin–orbit coupling, which is left out, narrows the least direct gap by 0.39 eV, and may move the onsets by as much. A solar cell's efficiency could be far from this one."]}, "run_times": {"this_property": ["HSE06 single point with band energies (12 atoms, 36 k-points, bands at 5 k-points): 21 s on 16 vCPUs (AMD EPYC).", "r²SCAN+rVV10 single point with independent-particle optics (12 atoms, 63 k-points, 122 bands, k·p interpolation between the k-points): 66 s on 4 vCPUs (Intel Xeon).", "r²SCAN+rVV10 single point with independent-particle optics (12 atoms, 63 k-points, 1 k-point for the optics, 34 empty bands): 26 s on 4 vCPUs (AMD EPYC).", "Together these used 12 vCPU-minutes."]}}